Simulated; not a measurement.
{"formula": "ZrSnSe3", "space_group": "C2/m", "property": "electric field gradients and quadrupole couplings", "method": {"name": "r²SCAN+rVV10", "program": "dft", "known_error": "In our tests on 74 crystals, 83 quadrupole couplings of various elements lay typically 10% from the measured ones, and within 25% four times in five, though small ones can be far off."}, "notes": ["The gradients are for atoms at rest. Vzz is the tensor's principal value of largest size. A coupling is the size of eQVzz/h, for the isotope's tabulated quadrupole moment Q (Stone, IAEA, INDC(NDS)-0833, 2021). A site's number counts its element's sites in the structure's order.", "Spin–orbit coupling is left out, which can move the gradients at and beside Sn. In our tests it moved some heavy elements' by next to nothing, and Bi's in Bi₂Se₃ by over half."], "caution": "The crystal's structure or ground state is in some doubt; see the notes after the results.", "values": {"sites": {"Zr": {"Vzz_1e21_V_per_m2": 3.11, "asymmetry": 0.16, "Vzz_axis": "towards a neighbouring Se", "isotope": "91Zr", "quadrupole_coupling_size_MHz": 13.3, "highest_NQR_line_MHz": 3.95}, "Sn": {"Vzz_1e21_V_per_m2": -13.2, "asymmetry": 0.36}, "Se1": {"Vzz_1e21_V_per_m2": -12.0, "asymmetry": 0.38}, "Se2": {"Vzz_1e21_V_per_m2": -2.12, "asymmetry": 0.1}, "Se3": {"Vzz_1e21_V_per_m2": 7.03, "asymmetry": 0.39}}}, "structure": {"cell": {"a": 17.566, "b": 3.862, "c": 10.087, "beta": 122.13}, "sites": [["Zr", "4i", 0.1663, 0, 0.3127], ["Sn", "4i", 0.3691, 0, 0.1746], ["Se", "4i", 0.1737, 0, 0.0424], ["Se", "4i", 0.2036, 0, 0.6033], ["Se", "4i", 0.4517, 0, 0.7917]], "relaxed_in": "r²SCAN+rVV10", "starting_structure": "a calculated one from the Alexandria database"}, "ground_state": {"method": "r²SCAN+rVV10", "program": "dft", "energy_above_hull_meV_per_atom": 84, "magnetic_order": "none"}, "notes_on_the_results": {"notes": ["The remaining notes are on the crystal's structure and ground state.", "The crystal lies 84 meV per atom above another structure of this formula, one built by analogy with a form of ZrSnS₃, in space group Pnma.", "At its size, the gap in r²SCAN+rVV10 is typically 20 to 40% too narrow, by our tests, and can be under half the real one."]}, "run_times": {"this_property": ["r²SCAN+rVV10 single point with electric field gradients (10 atoms, 144 k-points): 10 s on 16 vCPUs (AMD EPYC)."]}}